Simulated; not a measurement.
{"formula": "C16H15FN2Pd", "space_group": "C2/c", "property": "electric field gradients and quadrupole couplings", "method": {"name": "r²SCAN+rVV10", "program": "dft", "known_error": "In our tests on 74 crystals, 83 quadrupole couplings of various elements lay typically 10% from the measured ones, and within 25% four times in five, though small ones can be far off."}, "notes": ["The gradients are for atoms at rest. Vzz is the tensor's principal value of largest size. A coupling is the size of eQVzz/h, for the isotope's tabulated quadrupole moment Q (Stone, IAEA, INDC(NDS)-0833, 2021). A site's number counts its element's sites in the structure's order.", "Our tests had no ²H, and no ¹⁴N in a molecule. Where water or a CH₃, NH₃ or NH₄ group turns, a measured coupling is an average, and can be far smaller.", "The remaining notes are on the crystal's structure and ground state.", "In a crystal of molecules, the gap in r²SCAN+rVV10 was typically 35 to 45% narrower than by G₀W₀ in our tests."], "caution": "Some of these results are doubtful; see the notes after them.", "values": {"sites": {"N": {"Vzz_1e21_V_per_m2": -4.96, "asymmetry": 0.17, "Vzz_axis": "at 59° to its shortest bond (to C)", "isotope": "14N", "quadrupole_coupling_size_MHz": 2.45, "highest_NQR_line_MHz": 1.94}, "H1": {"Vzz_1e21_V_per_m2": 2.56, "asymmetry": 0.07, "isotope": "2H", "quadrupole_coupling_size_MHz": 0.177, "highest_NQR_line_MHz": 0.136}, "H2": {"Vzz_1e21_V_per_m2": 2.84, "asymmetry": 0.03, "isotope": "2H", "quadrupole_coupling_size_MHz": 0.196, "highest_NQR_line_MHz": 0.149}, "H3": {"Vzz_1e21_V_per_m2": 2.74, "asymmetry": 0.06, "isotope": "2H", "quadrupole_coupling_size_MHz": 0.19, "highest_NQR_line_MHz": 0.145}, "H4": {"Vzz_1e21_V_per_m2": 2.79, "asymmetry": 0.08, "isotope": "2H", "quadrupole_coupling_size_MHz": 0.193, "highest_NQR_line_MHz": 0.149}, "H5": {"Vzz_1e21_V_per_m2": 2.81, "asymmetry": 0.05, "isotope": "2H", "quadrupole_coupling_size_MHz": 0.194, "highest_NQR_line_MHz": 0.148}, "H6": {"Vzz_1e21_V_per_m2": 2.81, "asymmetry": 0.08, "isotope": "2H", "quadrupole_coupling_size_MHz": 0.194, "highest_NQR_line_MHz": 0.149}, "H7": {"Vzz_1e21_V_per_m2": 2.84, "asymmetry": 0.06, "isotope": "2H", "quadrupole_coupling_size_MHz": 0.196, "highest_NQR_line_MHz": 0.15}, "H8": {"Vzz_1e21_V_per_m2": 2.86, "asymmetry": 0.05, "isotope": "2H", "quadrupole_coupling_size_MHz": 0.198, "highest_NQR_line_MHz": 0.151}, "Pd": {"Vzz_1e21_V_per_m2": null}, "C1": {"Vzz_1e21_V_per_m2": 3.06, "asymmetry": 0.15}, "C2": {"Vzz_1e21_V_per_m2": 3.42, "asymmetry": 0.12}, "C3": {"Vzz_1e21_V_per_m2": 3.03, "asymmetry": 0.2}, "C4": {"Vzz_1e21_V_per_m2": 2.67, "asymmetry": 0.11}, "C5": {"Vzz_1e21_V_per_m2": 3.06, "asymmetry": 0.99}, "C6": {"Vzz_1e21_V_per_m2": -2.94, "asymmetry": 0.99}, "C7": {"Vzz_1e21_V_per_m2": 4.23, "asymmetry": 0.09}, "C8": {"Vzz_1e21_V_per_m2": 3.06, "asymmetry": 0.06}, "C9": {"Vzz_1e21_V_per_m2": 2.88, "asymmetry": 0.12}, "F": {"Vzz_1e21_V_per_m2": 9.05, "asymmetry": 0.18}}}, "structure": {"cell": {"a": 17.02, "b": 9.924, "c": 9.208, "beta": 117.32}, "sites": [["N", "8f", 0.1337, 0.0831, 0.3314], ["H", "4e", 0, 0.4896, 0.25], ["H", "8f", -0.0033, 0.3817, 0.5136], ["H", "8f", 0.004, 0.136, 0.5193], ["H", "8f", 0.1223, 0.2541, 0.1967], ["H", "8f", 0.1133, 0.3871, 0.4992], ["H", "8f", 0.1568, 0.085, 0.977], ["H", "8f", 0.1792, 0.4272, 0.9077], ["H", "8f", 0.2153, 0.2253, 0.7103], ["Pd", "4e", 0, 0.0816, 0.25], ["C", "4e", 0, 0.5992, 0.25], ["C", "4e", 0, 0.8836, 0.25], ["C", "8f", -0.0008, 0.3292, 0.6192], ["C", "8f", 0.0016, 0.1888, 0.6212], ["C", "8f", 0.1689, 0.182, 0.2798], ["C", "8f", 0.1882, 0.007, 0.9399], ["C", "8f", 0.1843, 0.3983, 0.5513], ["C", "8f", 0.2209, 0.4998, -0.0018], ["C", "8f", 0.2408, 0.3071, 0.6661], ["F", "4e", 0, 0.2895, 0.25]], "relaxed_in": "r²SCAN+rVV10", "starting_structure": "a measured one from the Crystallography Open Database"}, "ground_state": {"method": "r²SCAN+rVV10", "program": "dft", "energy_above_hull_meV_per_atom": 224, "magnetic_order": "none"}, "notes_on_the_results": {"notes": ["In 10²¹ V/m², Vzz comes out as −1.94 (asymmetry 0.50) at Pd. That isn't given as a value, since it's what is left of large parts that cancel, on which our codes have disagreed.", "By Löwdin's projections, N's p orbital along the axis of Vzz holds 1.48 electrons, and the two across it 1.21 each on average. These counts move charge from anions to cations, so they compare only between sites with like neighbours, and to about 0.03 electron. In our tests such counts followed large changes of a gradient, but not always those of about 10%.", "Where the asymmetry is near 1, Vzz's sign and axis say little.", "The remaining notes are on the crystal's structure and ground state.", "Its volume ends 6% smaller than in the measured structure from which it began. The calculation leaves out thermal and zero-point expansion."]}, "run_times": {"this_property": ["r²SCAN+rVV10 single point with electric field gradients (70 atoms, 60 k-points): 31 s on 16 vCPUs (Intel Xeon).", "r²SCAN+rVV10 single point (70 atoms, 60 k-points): 38 s on 16 vCPUs (Intel Xeon).", "Together these used 18 vCPU-minutes."]}}